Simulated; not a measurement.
{"film": "TiSi2", "face": "C54-TiSi₂(131)", "precursor": "TiF4", "co_reactants": ["SiH2I2"], "about": "A calculated cycle of thermal atomic layer deposition (ALD), in growth on one face of the film itself, so it says nothing of nucleation on another material. Its values are calculated, and use a measurement only where they say so. The precursor and the process may never have been tried, and volatility wasn't calculated. * marks an adsorbed species, (g) a gas and (s) a solid. Formulas show which atoms are joined, and no multiple bonds.", "caveat": "In rev-vdW-DF2's tests of this slab with Cl, CO and an adatom, a finer k-mesh than the energies' moved an energy of adsorption by up to 0.01 eV (0.8%), a wider cell (where the site was the same) by 0.008 eV (0.5%), and more held layers by 0.01 eV (0.7%), where the percentages are of those energies' mean size. By rev-vdW-DF2's static energies this ending would take up more Si even at the film's Si-poor limit, so a lone fragment here binds to a face that would probably be partly covered. The film is taken to be this form of the crystal, though it may grow in another, or be amorphous.", "series": ["Thermal ALD on C54-TiSi₂(131) with SiH2I2, in which the metal's precursor changes", "Thermal ALD on C54-TiSi₂(131) from TiF4, in which the co-reactant changes", "Thermal ALD from TiF4 and SiH2I2, in which the film or its face changes"], "conditions": "TiF4 at 10 Pa for 2 s, then SiH2I2 at 100 Pa for 10 s, each followed by 5 s in vacuum.", "method": {"slab": "The slab was cut from the crystal at rev-vdW-DF2's lattice (a = 4.805, b = 8.267, c = 8.541 Å), and is 7.5 Å thick, with its lowest 50% of atoms held and Si and Ti outermost. In rev-vdW-DF2 its surface energy is 10% above that of the lowest face that was tried, (111), at chemical potentials midway between those of the film's equilibria with its two neighbouring solids.", "dft": "Plane-wave PAW DFT in our DFT code. Each adsorbed fragment and each step was calculated alone on a slab about 11 to 14 Å wide. Learned potentials proposed poses and paths, and rev-vdW-DF2 gave the structures and the adsorbates' harmonic vibrations. r²SCAN+rVV10, optB88-vdW and RPBE are single points on those. optB88-vdW is close kin to rev-vdW-DF2, so their agreement shows little. RPBE has no dispersion, and can leave a molecule unbound on those structures, which acts as a false barrier to its landing, so its kinetics means little for bulky precursors.", "network": "The steps were listed by rule: the loss of each ligand, the scissions of small fragments, chosen transfers of H and of ligands, and the ways to volatile products. A step outside that list may be faster. A metal complex or silane that any of our cycles doses is taken only in the pose in which it lands, even where a step makes it on the face. Some have a form that is lower by 0.2 to about 2 eV, so such a step can be far too slow.", "rates": "Harmonic transition-state theory, on the adsorbates' own modes less a saddle's lowest, with those under 50 cm⁻¹ raised to that, and ideal gases with their full entropy. There's no tunnelling, and equivalent paths count once. Diffusion and a molecule's landing in its adsorbed state are assumed to have no barrier. An atom joins or leaves a solid, with no barrier, as a bare adatom. On a flat face a lone one usually lies well above the solid, so the last ligand may leave more easily at a real step or island. A metal atom can also do so with one of the face's O, as at a kink, and in a further run with one halogen. Either can give etching, which may or may not be real. Where DFT's layers of a compound film's own elements, or of Al or Zn, gather into islands, atoms also pass straight between those and the solids, which can speed etching as well as growth, though a step's values are a lone adatom's. Other atoms first have to leave theirs.", "simulation": "Our own mean-field rate equations, with 15 sites a nm² and nothing fitted to measurements, ran from the clean face for up to 100 cycles. Residues can go on building up for thousands, so even a growth that isn't marked as still changing may later fall, or stop. By-products never return, one with a metal, Si or B but no C or H leaves no faster than its vapour pressure in that functional allows (where it isn't also a reactant, and the calculated solids and 100 Pa of O2 can make it up; RPBE's is often many powers of ten above the others', and can give false etching), and the face keeps its structure. In a cycle, residues stay on top and block the face, and a solid that their chemical potentials favour is only noted. The precursor was also run by itself, on the steps that all its cycles on this face share, and once more with its metal's carbides, nitrides, oxides and phosphides free to grow and one atomic layer of the film within reach. Any carbon of its own can also become graphite, with no barrier, in a third such run, and in no other. In those three its own O, and its N except on a nitride, are crowded as its other fragments are. No other solid has a surface of its own, so the model can miss the growth of an oxide that ends a real window. The cycles ended sooner only where they repeated exactly, or were very slow to integrate. Any others are marked as still changing if their deposit varied by over 5% plus 0.005 atoms a nm² in the last 30, unless they swing. A swing's mean can depend on the time steps. The metal and each calculated compound of the film's two elements can grow, with no barrier to nucleation or to mixing, though a bare metal atom reaches a compound only through its pure solid, and one atomic layer of the earlier film can react in each cycle, or in the whole of a reactant's run by itself. Many windows rest on that depth. Si or B that nothing takes up stays adsorbed, so its dose limits itself by assumption. Bare foreign adatoms that are under 1e-20 a site name no solid, unless the face also holds islands of them, or bare carbon chains. A gas whose solids weren't calculated is assumed to have another halide's vapour pressure: TiI3 takes TiBr3's and TiI4 takes TiBr4's. In rev-vdW-DF2 at 300 °C, 37 pairs of one metal's like chlorides, bromides and iodides, of which at least one was under 100 Pa, differed by a mean 0.8 powers of ten (6% of the free energy of vaporisation), and Mo's and Rh's fluorides by up to 4.", "crowding": "A fragment's binding weakens as in DFT's layers of it, or of one with the same two or more atoms other than H, and steeply beyond the densest, which a small cell can make too sharp for a large ligand. Any other, and NH3, is raised by the layer's spreading pressure times its van der Waals footprint, and if it's volatile by at most its binding. Any attraction in DFT's layers is left out, unless single atoms gather into islands. A gas with a calculated vapour pressure counts as volatile above 1e-4 Pa, a sharp switch that can itself start or stop the growth. Only this cycle's own layers lend their curves, so another cycle on this face may crowd the same fragment differently. A molecule that may lie on top of the layer takes almost no room, so one that evaporates slowly can pile up past a layer. A metal complex's saddle is raised as its reactants are, and any other by the mean of its two sides. There are no hydrogen bonds between unlike species, so NH3 and H2O are hindered too much. In 5678 of our rev-vdW-DF2 calculations of a fragment or a saddle in a layer of another, made after this rule was chosen, the mean rise was 0.52 eV, and 0.80 eV by this rule, whose mean error was 0.50 eV (77% of the rises' mean size). 40% of those layers were of O, CO, Cl or F, and 75% on pure metals. A full layer can jam, since a step's products need their whole size in it, which can give a false lack of growth. Growth can be very sensitive to those sizes: making one residue 7% smaller cut one cycle's a hundredfold, and giving fragments that differ only in H their own sizes, in place of one, moved some onsets by over 200 K, in several functionals alike. The model also assumes that H crowds only H, that bare metal atoms crowd only each other, that a co-reactant's own O, N, halogen, Si, B, Al or Zn species crowd only each other (but for O beside a halide or oxide precursor), and that all the rest crowd each other. In DFT's layers those groups do crowd each other. The assumption stands in for a real layer's defects and for reactions on top of it, so the groups' amounts can add up to more than a real face holds. One further run has a single group."}, "checks_against_measurements": ["This model missed our pass mark against published processes (70% of each outcome right, and temperatures within 50 K, better than guessing their median and 75% in order). So did an earlier version, whose cases guided its changes. It ran at its own doses, on flat faces, and is fitted to no case, but wasn't built blind to any. Growth counted, self-limited or not, at any temperature that the paper tried, unless one foreign solid stayed favoured. The figures are rev-vdW-DF2's. Its new cases are too few for a pass. Of 6 processes that grew the metal, it grew it in 3, but all of those are just old cases with one more dose. In 6 that grew an oxide or a nitride, it grew no metal, but nothing else either. For 7 precursors, its temperatures of decomposition were a mean 219 K from the published ones (42% of the absolute temperature; +162 K with its sign), or 120 K (23%; +40 K) if their carbon can become graphite, against 85 K for guessing their median. Many of the published ones are only upper bounds, and one is disputed. On the old cases, which are no test of the changes, it grew the metal in 19 of the 24 that did (RPBE in 4, and rev-vdW-DF2 in 2 if every adsorbate crowds every other), and wrongly in 3 of the 11 that didn't. It was off by 78 K (16%; +58 K) in 18 lowest reported temperatures of growth, against 47 K for guessing, and by 267 K (50%; +255 K) in 8 of decomposition, or 126 K (24%; +37 K) with graphite, against 86 K. Temperatures outside 50 to 650 °C count as those ends, and without graphite 9 of the 15 precursors didn't decompose below 650 °C. Most of the processes that grew the metal burn the ligands of Ru, Rh or Ir, and none confirms the model's growth from a chloride, or of a silicide or an aluminide.", "The model also missed our pass mark on published processes for Co, Cu, Ni, Pt, W and four nitrides, with no silicide or aluminide among them. They were listed beforehand, but the model was then changed after runs on closely related cycles, and a few weren't calculated. In rev-vdW-DF2 it grew the metal in 13 of 15 that did (7 if every adsorbate crowds every other, and 4 in RPBE), though two of those were only a Cu precursor's own decomposition. The count stayed at 13 until more of nitrogen's steps were added, which made it 14, but that came after these results had been seen, so the gain is no test. It grew the metal in just 2 of 12 more that had been set aside as poorer tests. It grew a conducting nitride in 2 of 10 that did, and only from 450 °C. Of 28 that gave an oxide, another nitride or nothing, it wrongly grew the conductor in 11 (4 with that crowding), and nothing in 14. With O₂ or O₃ as the only co-reactant, all 12 processes of Co, Cu, Ni and W really gave oxides, but it gave the metal in 7. It was off by a mean 122 K (23% of the absolute temperature; +89 K with its sign) in 11 lowest reported temperatures of growth, most of all on the nitrides, against 79 K for guessing their median. In 11 temperatures of decomposition, many only bounds and none on Cu or Ni, it was off by 264 K (51%; +264 K), or 135 K (26%; +84 K) with graphite, against 66 K. Those figures count as 650 °C the 2 that didn't grow below that, and the 7 that didn't decompose (1 with graphite).", "Against the tabulated enthalpies of 26 whole reactions of 12 precursors (halides, carbonyls and RuO₄), for each molecule of precursor, the mean absolute error was 1.57 eV (47% of the mean size) in rev-vdW-DF2, 1.59 (47%) in r²SCAN+rVV10, 1.94 (57%) in optB88-vdW and 1.76 (52%) in RPBE. Every one was too far uphill in every method, so the methods' spread doesn't show this error. VASP repeated three of them in all but RPBE, and was a further 0.05 to 0.36 eV uphill (2% to 13% of the error). In rev-vdW-DF2, 93 differences between them of over 0.3 eV (5.1 on average) were 15% off, and 95% had the right sign. So rev-vdW-DF2 missed our pass mark (0.5 eV and 15%). For 3 that burn two precursors' ligands, the mean absolute error was 5.53 eV (8.9% of the mean size) in rev-vdW-DF2, 4.46 (7.1%) in r²SCAN+rVV10, 5.67 (9.1%) in optB88-vdW and 4.88 (7.8%) in RPBE. So rev-vdW-DF2 missed our pass mark (the same).", "Against 15 barriers of small molecules on Ru, Rh, Ir and NiAl, derived from measurements (three are those of functionals that match molecular beams, one of them RPBE), the mean absolute error was 0.41 eV (46% of the mean size) in rev-vdW-DF2, 0.50 (55%) in r²SCAN+rVV10, 0.35 (39%) in optB88-vdW and 0.16 (18%) in RPBE. On average rev-vdW-DF2 put the 7 from the gas 0.56 eV (77%) too low, the 5 splittings on the surface 0.29 eV (31%) too low and the 3 recombinations 0.28 eV (22%) too high. In rev-vdW-DF2, 29 differences between them of over 0.2 eV (0.87 on average) were 58% off, and 86% had the right sign. So rev-vdW-DF2 missed our pass mark (0.2 eV and 25%, with differences under 50% off and 85% right in sign). RPBE met it. Trends between faces are barely tested. No measured case had a halogen, a precursor or a large ligand, or was on Mo or a silicide.", "Against 9 binding energies of H, O and small molecules on Ru, Rh and Ir, derived from measurements, the mean absolute error was 0.33 eV (29% of the mean size) in rev-vdW-DF2, 0.49 (43%) in r²SCAN+rVV10, 0.33 (29%) in optB88-vdW and 0.29 (25%) in RPBE. In rev-vdW-DF2, all of them were too strong. RPBE's error is mostly that of NH₃ and two alkanes, which it binds too weakly or not at all. In rev-vdW-DF2, 7 differences between them of over 0.2 eV (0.61 on average) were 25% off, and 100% had the right sign. So rev-vdW-DF2 missed our pass mark (0.2 eV and 25%, with differences under 50% off and 85% right in sign). Trends between faces are barely tested. No measured case had a halogen, a precursor or a large ligand, or was on Mo or a compound."], "this_network": {"fragments": 48, "steps": {"with a saddle": 51, "with no saddle on their lowest proposed path": 7, "with an estimated top": 6, "dropped, since a fragment of theirs falls apart by itself": 3, "left out for want of a value": 1}, "layers": 8, "left_out": ["SiI* + H* → HI* + Si*"]}, "how_steps_are_given": "Each functional's list is the reaction energy and the barrier (electronic, in eV), and log10 of the rate constant per second at 200, 300 and 400 °C. All are for the bare face, and count from reactants that lie apart, so crowding changes them. A rate is the constant times each reactant's coverage, and a landing's is for one site at its dose's pressure. The bonds and the prefactor are rev-vdW-DF2's, and the prefactor goes with the electronic barrier at 300 °C. The lists of fastest steps rank only scissions, chosen transfers and desorption, and not additions or most other reverse steps, which may be faster.", "cycle": {"simulation": "rev-vdW-DF2's at 425 °C", "outcome": "self-limited growth", "its last cycle's balance for each Ti atom, to two figures, without traces but with side reactions, which an endless supply of gas can make huge": "40 TiF4(g) + 13000 SiH2I2(g) → TiSi2(s) + 39 TiF3(g) + 0.056 SiF2I2(g) + 1.9 SiFI3(g) + 17 SiI4(g) + 4.6 SiHI3(g) + 21 SiF2(g) + 13000 SiI2(g) + 0.53 SiH3I(g) + 13000 H2(g) + 2.6 I2(g) + 0.19 HI(g) + 0.7 I(g)", "doubt": "For its gases to leave at 425 °C, the model's crowding has to weaken their binding: TiF3's by at least 1.3 eV, SiI4's by at least 1.8 eV, I2's by at least 1.8 eV and I's by at least 1.1 eV. On a real face they may stay, or react in another way.", "route": "One closed route along that cycle's net flows, for one unit of TiSi2. Others run beside it, so its net reaction needn't be the balance.", "net": {"reaction": "TiF4(g) + 8 SiH2I2(g) → TiSi2(s) + 4 SiI4(g) + 2 SiF2(g) + 8 H2(g)", "electronic energy, and free energy at 200, 300 and 400 °C with each gas at 1 bar, in eV": {"rev-vdW-DF2": [1.45, -0.94, -1.82], "r²SCAN+rVV10": [2.41, 0.01, -0.42, -0.87], "optB88-vdW": [1.88, -0.51, -0.95, -1.39], "RPBE": [2.87, 0.48, 0.04, -0.4]}, "by_other_methods": {"about": "Enthalpy at 298 K, partly from measurement. The gases and the solid's free atoms are in each method, in Gaussians, with rev-vdW-DF2's vibrations. The atoms condense by their elements' measured enthalpies of sublimation (CRC Handbook, 2000), and a compound forms from its elements in rev-vdW-DF2. It has no spin–orbit coupling, whose lowering of a heavy atom would put deposition further downhill. No rate or simulation uses it. Against the tabulated enthalpies of 12 reductions of gaseous halides and oxides by H₂, the mean absolute error was 0.46 eV (20% of the mean size) in ωB97M-V, 0.55 (23%) in ωB97M(2) and 0.35 (15%) in CCSD(T). So ωB97M-V missed our pass mark (0.5 eV and 15%). On the 26 reactions by which the slabs' methods were checked, the mean absolute error was 0.72 eV (21% of the mean size) in ωB97M-V, 0.85 (25%) in ωB97M(2) and 0.32 (9.4%) in CCSD(T). On the 3 that burn ligands, the mean absolute error was 1.68 eV (2.7% of the mean size) in ωB97M-V, 1.68 (2.7%) in ωB97M(2) and 0.32 (2.1%) in CCSD(T) (on the 1 that gave a value). No scored case had Rh or Ir.", "enthalpy_at_25_°C_eV": {"CCSD(T)": 0.75, "ωB97M-V": 0.72, "ωB97M(2)": 0.92}}}, "doses": [{"dose": "TiF4", "sum": "TiF4(g) + 1/2 Si* → TiF3* + 1/2 SiF2(g)", "steps": [{"step": "TiF4(g) → TiF4*", "rev-vdW-DF2": [-2.57, 0.0, 3.9, 3.8, 3.8], "r²SCAN+rVV10": [-2.91, 0.0, 3.9, 3.8, 3.8], "optB88-vdW": [-2.68, 0.0, 3.9, 3.8, 3.8], "RPBE": [-1.59, 0.0, 3.9, 3.8, 3.8]}, {"step": "TiF4* → TiF3* + F*", "rev-vdW-DF2": [-0.86, 0.3, 9.7, 10.3, 10.6], "r²SCAN+rVV10": [-0.86, 0.36, 9.1, 9.8, 10.2], "optB88-vdW": [-0.87, 0.31, 9.6, 10.2, 10.6], "RPBE": [-0.91, 0.21, 10.7, 11.1, 11.3], "bonds_at_the_saddle": "Ti–F 3.04 Å", "log10_prefactor": 12.9}, {"step": "Si* + F* → SiF*", "times": "1/2", "rev-vdW-DF2": [0.88, 0.99, 1.7, 3.5, 4.8], "r²SCAN+rVV10": [0.81, 0.97, 1.9, 3.7, 5.0], "optB88-vdW": [0.91, 1.02, 1.4, 3.3, 4.6], "RPBE": [0.87, 0.99, 1.7, 3.5, 4.8], "bonds_at_the_saddle": "F–Si 1.67 Å", "log10_prefactor": 12.2}, {"step": "SiF* + F* → SiF2*", "times": "1/2", "rev-vdW-DF2": [0.36, 0.4, 8.0, 8.8, 9.3], "r²SCAN+rVV10": [0.29, 0.38, 8.3, 9.0, 9.5], "optB88-vdW": [0.37, 0.42, 7.8, 8.6, 9.2], "RPBE": [0.43, 0.47, 7.3, 8.1, 8.8], "bonds_at_the_saddle": "F–Si 2.11 Å", "log10_prefactor": 12.3}, {"step": "SiF2* → SiF2(g)", "times": "1/2", "rev-vdW-DF2": [2.49, 2.49, -8.6, -4.1, -1.0], "r²SCAN+rVV10": [2.98, 2.98, -13.8, -8.4, -4.7], "optB88-vdW": [2.43, 2.43, -7.9, -3.6, -0.6], "RPBE": [1.97, 1.97, -3.0, 0.5, 2.9], "log10_prefactor": 17.8}]}, {"dose": "SiH2I2", "sum": "TiF3* + 8 SiH2I2(g) → TiSi2(s) + 4 SiI4(g) + 3/2 SiF2(g) + 8 H2(g) + 1/2 Si*", "steps": [{"step": "SiH2I2(g) → SiH2I2*", "times": "8", "rev-vdW-DF2": [-2.29, 0.0, 4.7, 4.6, 4.6], "r²SCAN+rVV10": [-2.24, 0.0, 4.7, 4.6, 4.6], "optB88-vdW": [-2.28, 0.0, 4.7, 4.6, 4.6], "RPBE": [-0.97, 0.0, 4.7, 4.6, 4.6]}, {"step": "TiF3* → TiF2* + F*", "rev-vdW-DF2": [-0.05, 1.04, 1.6, 3.5, 4.9], "r²SCAN+rVV10": [0.02, 0.3, 2.5, 4.0], "optB88-vdW": [-0.06, 1.03, 1.7, 3.6, 5.0], "RPBE": [0.02, 1.04, 1.6, 3.6, 4.9], "bonds_at_the_saddle": "Ti–F 3.78 Å", "log10_prefactor": 12.7}, {"step": "SiH2I2* → SiH2I* + I*, with no saddle by assumption", "times": "8", "note": "Many starts of SiH2I2* fell apart as they relaxed on the learned potential PET-MAD, so the simulation lets it split and rejoin with no saddle, beside any path that has one. DFT didn't test that.", "reaction_energy_eV": {"rev-vdW-DF2": -1.09, "r²SCAN+rVV10": -1.14, "optB88-vdW": -1.1, "RPBE": -1.15}}, {"step": "TiF2* → TiF* + F*", "rev-vdW-DF2": [0.96, 1.18, 0.2, 2.4, 3.9], "r²SCAN+rVV10": [0.97, 1.09, 1.1, 3.2, 4.6], "optB88-vdW": [0.93, 1.11, 0.9, 3.0, 4.4], "RPBE": [0.85, 1.21, -0.1, 2.1, 3.7], "bonds_at_the_saddle": "Ti–F 3.19 Å", "log10_prefactor": 12.8}, {"step": "SiH2I* → SiHI* + H*", "times": "4", "rev-vdW-DF2": [-0.2, 0.56, 7.6, 8.5, 9.2], "r²SCAN+rVV10": [-0.37, 0.46, 8.6, 9.4, 9.9], "optB88-vdW": [-0.14, 0.6, 7.1, 8.1, 8.8], "RPBE": [-0.21, 0.51, 8.1, 8.9, 9.5], "bonds_at_the_saddle": "Si–H 2.05 Å", "log10_prefactor": 13.4}, {"step": "SiH2I* → SiH2* + I*", "times": "4", "note": "Its lowest proposed path had no saddle. Any further barrier is the height of a pose on that path over the lowest one.", "rev-vdW-DF2": [-0.71, 0.0, 13.0, 13.1, 13.1], "r²SCAN+rVV10": [-0.92, 0.0, 13.0, 13.1, 13.1], "optB88-vdW": [-0.72, 0.0, 13.0, 13.1, 13.1], "RPBE": [-0.81, 0.0, 13.0, 13.1, 13.1], "log10_prefactor": 13.1}, {"step": "SiHI* → SiI* + H*", "times": "4", "rev-vdW-DF2": [-0.04, 0.35, 9.8, 10.4, 10.8], "r²SCAN+rVV10": [0.06, 0.42, 9.1, 9.8, 10.3], "optB88-vdW": [-0.04, 0.39, 9.4, 10.1, 10.6], "RPBE": [-0.02, 0.36, 9.7, 10.4, 10.8], "bonds_at_the_saddle": "Si–H 2.06 Å", "log10_prefactor": 13.5}, {"step": "SiI* + I* → SiI2*", "times": "4", "note": "In DFT further bonds parted beyond its top.", "rev-vdW-DF2": [1.29, 1.29, -0.7, 1.7, 3.5], "r²SCAN+rVV10": [1.4, 1.4, -1.9, 0.8, 2.7], "optB88-vdW": [1.26, 1.26, -0.4, 2.0, 3.8], "RPBE": [1.21, 1.21, 0.1, 2.4, 4.1], "bonds_at_the_saddle": "Si–I 2.84 Å", "log10_prefactor": 13.1}, {"step": "SiI2* + I* → SiI3*", "times": "4", "rev-vdW-DF2": [0.37, 0.4, 8.4, 9.1, 9.6], "r²SCAN+rVV10": [0.46, 0.51, 7.2, 8.2, 8.8], "optB88-vdW": [0.44, 0.46, 7.8, 8.6, 9.2], "RPBE": [0.53, 0.56, 6.6, 7.7, 8.4], "bonds_at_the_saddle": "I–Si 3.16 Å", "log10_prefactor": 12.6}, {"step": "SiI3* + I* → SiI4(g)", "times": "4", "note": "No minimum was found for SiI4*, whose pieces stand for it.", "rev-vdW-DF2": [4.29, 4.29, -28.5, -20.7, -15.3], "r²SCAN+rVV10": [4.25, 4.25, -28.1, -20.4, -15.0], "optB88-vdW": [4.36, 4.36, -29.1, -21.2, -15.7], "RPBE": [2.66, 2.66, -11.1, -6.3, -3.0], "log10_prefactor": 17.1}, {"step": "TiF* → Ti* + F*", "rev-vdW-DF2": [0.51, -0.1, 2.2, 3.9], "r²SCAN+rVV10": [0.65, -1.5, 1.1, 2.9], "optB88-vdW": [0.52, 0.2, 2.5, 4.0], "RPBE": [0.49, 0.8, 2.9, 4.5], "bonds_at_the_saddle": "Ti–F 3.61 Å", "log10_prefactor": 13.2}, {"step": "SiH2* → SiH* + H*", "times": "4", "rev-vdW-DF2": [0.02, 0.31, 10.5, 11.0, 11.4], "r²SCAN+rVV10": [0.13, 0.35, 10.1, 10.7, 11.1], "optB88-vdW": [0.03, 0.34, 10.2, 10.7, 11.2], "RPBE": [0.09, 0.32, 10.4, 10.9, 11.3], "bonds_at_the_saddle": "Si–H 2.15 Å", "log10_prefactor": 13.7}, {"step": "SiH* → Si* + H*", "times": "4", "rev-vdW-DF2": [-0.06, 0.19, 11.5, 11.9, 12.1], "r²SCAN+rVV10": [-0.04, 0.22, 11.2, 11.6, 11.8], "optB88-vdW": [-0.04, 0.22, 11.2, 11.6, 11.8], "RPBE": [-0.04, 0.19, 11.6, 11.9, 12.1], "bonds_at_the_saddle": "Si–H 1.98 Å", "log10_prefactor": 13.5}, {"step": "Si* + F* → SiF*", "times": "3/2", "values": "as above"}, {"step": "SiF* + F* → SiF2*", "times": "3/2", "values": "as above"}, {"step": "SiF2* → SiF2(g)", "times": "3/2", "values": "as above"}, {"step": "2 H* → H2*", "times": "8", "rev-vdW-DF2": [0.09, 0.53, 7.7, 8.7, 9.4], "r²SCAN+rVV10": [0.08, 0.51, 8.0, 8.9, 9.5], "optB88-vdW": [0.07, 0.58, 7.2, 8.2, 9.0], "RPBE": [0.02, 0.5, 8.0, 8.9, 9.6], "bonds_at_the_saddle": "H–H 1.12 Å", "log10_prefactor": 13.3}, {"step": "H2* → H2(g)", "times": "8", "rev-vdW-DF2": [0.39, 0.39, 10.4, 10.9, 11.3], "r²SCAN+rVV10": [0.43, 0.43, 9.9, 10.5, 11.0], "optB88-vdW": [0.38, 0.38, 10.4, 11.0, 11.3], "RPBE": [0.17, 0.17, 12.7, 12.8, 12.9], "log10_prefactor": 14.3}, {"step": "Ti* → Ti(s)", "reaction_energy_eV": {"rev-vdW-DF2": -0.28, "r²SCAN+rVV10": -0.21, "optB88-vdW": -0.27, "RPBE": -0.27}}, {"step": "1/2 Ti(s) + Si* → 1/2 TiSi2(s)", "times": "2", "reaction_energy_eV": {"rev-vdW-DF2": -0.21, "r²SCAN+rVV10": -0.22, "optB88-vdW": -0.13, "RPBE": -0.18}}]}]}, "competing_reactions": {"fastest_steps_of_each_reactant_and_ligand": {"TiF4*": [{"step": "TiF4* → TiF3* + F*", "values": "as above"}, {"step": "TiF4* + Si* → TiF3* + SiF*", "rev-vdW-DF2": [0.02, 0.97, 2.8, 4.6, 5.8], "r²SCAN+rVV10": [-0.05, 1.1, 1.3, 3.4, 4.8], "optB88-vdW": [0.04, 0.97, 2.8, 4.6, 5.8], "RPBE": [-0.05, 0.96, 2.9, 4.6, 5.9], "bonds_at_the_saddle": "Ti–F 3.51 Å, F–Si 2.34 Å", "log10_prefactor": 13.1}, {"step": "TiF4* + H* → TiF3* + HF*", "note": "Its top is the highest of several saddles.", "rev-vdW-DF2": [0.57, 1.2, 0.5, 2.9, 4.6], "r²SCAN+rVV10": [0.56, 0.0, 2.5, 4.3], "optB88-vdW": [0.64, 1.25, -0.1, 2.4, 4.2], "RPBE": [0.45, 0.98, 2.8, 4.8, 6.2], "bonds_at_the_saddle": "Ti–F 3.39 Å, F–H 0.94 Å", "log10_prefactor": 13.4}, {"step": "TiF4* → TiF4(g)", "rev-vdW-DF2": [2.57, 2.57, -10.0, -5.4, -2.2], "r²SCAN+rVV10": [2.91, 2.91, -13.7, -8.5, -4.8], "optB88-vdW": [2.68, 2.68, -11.2, -6.4, -3.1], "RPBE": [1.59, 1.59, 0.4, 3.1, 5.1], "log10_prefactor": 17.1}], "SiH2I2*": [{"step": "SiH2I2* → SiH2I* + I*", "rev-vdW-DF2": [-1.09, 0.08, 11.6, 11.7, 11.8], "r²SCAN+rVV10": [-1.14, 0.04, 12.1, 12.1, 12.2], "optB88-vdW": [-1.1, 0.1, 11.4, 11.6, 11.7], "RPBE": [-1.15, 0.07, 11.8, 11.9, 12.0], "bonds_at_the_saddle": "I–Si 3.33 Å", "log10_prefactor": 12.5}, {"step": "SiH2I2* → SiHI2* + H*", "rev-vdW-DF2": [-0.53, 0.33, 10.3, 10.9, 11.2], "r²SCAN+rVV10": [-0.53, 0.36, 10.1, 10.6, 11.1], "optB88-vdW": [-0.48, 0.4, 9.6, 10.3, 10.7], "RPBE": [-0.51, 0.37, 10.0, 10.6, 11.0], "bonds_at_the_saddle": "Si–H 2.12 Å", "log10_prefactor": 13.8}, {"step": "SiH2I2* → SiH2I2(g)", "rev-vdW-DF2": [2.29, 2.29, -6.8, -2.7, 0.1], "r²SCAN+rVV10": [2.24, 2.24, -6.3, -2.3, 0.5], "optB88-vdW": [2.28, 2.28, -6.8, -2.7, 0.2], "RPBE": [0.97, 0.97, 7.2, 8.8, 10.0], "log10_prefactor": 17.4}]}, "the_precursor_alone": {"about": "One dose and purge of the precursor on the clean face at 400 °C, in rev-vdW-DF2's simulation.", "gases_given_off_less_taken_up_per_nm2": {"TiF4(g)": -4.8, "SiF2(g)": 2.4, "TiF3(g)": 0.71, "SiF4(g)": 0.0089}, "left_on_each_nm2": {"TiF3*": 4.1, "Si*": 2.8, "TiF2*": 0.083}, "doubt": "For its gases to leave at 400 °C, the model's crowding has to weaken their binding: TiF3's by at least 1.4 eV. On a real face they may stay, or react in another way.", "one_of_its_routes": "1/2 TiSi2(s) + TiF4(g) → 1/2 TiSi(s) + TiF3* + 1/2 SiF2(g)", "steps": [{"step": "TiF4(g) → TiF4*", "values": "as above"}, {"step": "TiF4* → TiF3* + F*", "values": "as above"}, {"step": "TiSi2(s) → TiSi(s) + Si*", "times": "1/2", "reaction_energy_eV": {"rev-vdW-DF2": -0.51, "r²SCAN+rVV10": -0.6, "optB88-vdW": -0.61, "RPBE": -0.53}}, {"step": "Si* + F* → SiF*", "times": "1/2", "values": "as above"}, {"step": "SiF* + F* → SiF2*", "times": "1/2", "values": "as above"}, {"step": "SiF2* → SiF2(g)", "times": "1/2", "values": "as above"}]}, "by_thermodynamics": {"about": "Each reactant's most favourable overall reaction by itself or with the film, whatever its rate, among the calculated solids and this network's gases, by rev-vdW-DF2's free energy at 300 °C.", "TiF4": {"reaction": "2 TiSi2(s) + TiF4(g) → 3 TiSi(s) + SiF4(g)", "electronic energy, and free energy at 200, 300 and 400 °C with each gas at 1 bar, in eV": {"rev-vdW-DF2": [-0.56, -0.35, -0.31, -0.28], "r²SCAN+rVV10": [-1.02, -0.81, -0.77, -0.74], "optB88-vdW": [-0.76, -0.55, -0.51, -0.48], "RPBE": [-0.28, -0.07, -0.03, 0.01]}, "agreement": "The functionals agree on the sign at 300 °C, where they differ by up to 0.74 eV, or 183% of its mean size."}, "SiH2I2": {"reaction": "1/2 TiSi2(s) + SiH2I2(g) → 2 Si(s) + 1/2 TiI4(g) + H2(g)", "electronic energy, and free energy at 200, 300 and 400 °C with each gas at 1 bar, in eV": {"rev-vdW-DF2": [-0.34, -0.53, -0.57, -0.6], "r²SCAN+rVV10": [-0.32, -0.51, -0.55, -0.59], "optB88-vdW": [-0.55, -0.74, -0.78, -0.82], "RPBE": [-0.18, -0.37, -0.41, -0.44]}, "agreement": "The functionals agree on the sign at 300 °C, where they differ by up to 0.37 eV, or 64% of its mean size."}}, "decomposition_in_the_gas": {"method": "Single points in Gaussian bases in our DFT code, on PBE0-D3(BJ) structures, for the single steps that a search with the learned potential OrbMol-v2 found likeliest. Saddles have transition-state theory's rates, and bonds that break without one a ceiling, from rejoining at every collision. The rates are for 10 Pa of the vapour in 100 Pa of N2, and are forward ones alone, so less is lost where the products rejoin. Surfaces, chains and routes of several steps aren't counted, and can be far faster. Against 5 measured rates of silanes' and aluminium alkyls' eliminations at high pressure, the rates were off by a mean factor of 18.1 in ωB97M-V, 19.8 in PBE0-D3(BJ) and 86.0 in r²SCAN-D4. As free-energy barriers, in ωB97M-V, 8 differences between them of over 0.2 eV (0.68 on average) were 29% off, and 100% had the right sign. So ωB97M-V missed our pass mark (tenfold, with differences under 50% off and 85% right in sign). No transition metal's rate was checked, nor the slowing at low pressure. These rates aren't in the simulation.", "TiF4": {"fastest_at_400_°C": "TiF4 → TiF3 + F", "log10 of a ceiling on the calculated channels' forward rate per second at 200, 300 and 400 °C": {"ωB97M-V": [-42.3, -32.2, -25.2], "PBE0-D3(BJ)": [-42.5, -32.3, -25.3], "r²SCAN-D4": [-46.8, -35.9, -28.3], "ωB97M(2)": [-43.5, -33.2, -26.0], "CCSD(T)": [-43.4, -33.1, -26.0]}}, "SiH2I2": {"fastest_at_400_°C": "SiH2I2 → SiHI + HI", "log10 of the calculated channels' forward rate per second at 200, 300 and 400 °C": {"ωB97M-V": [-13.2, -8.7, -5.7], "PBE0-D3(BJ)": [-14.2, -9.5, -6.2], "r²SCAN-D4": [-14.1, -9.3, -6.1], "ωB97M(2)": [-13.8, -9.3, -6.1], "CCSD(T)": [-13.5, -9.0, -5.8]}}}}, "simulated_growth": {"about": "Simulated every 25 °C. Growth is the metal's atoms a nm² in the last cycle, and counts from 0.15. It's unlimited, as in chemical vapour deposition, if it's over 30 or if a dose of the precursor by itself still deposits over a quarter as much after 200 to 1,900 s of it, on the shared steps, which lack any traps or routes that this cycle's add. That deposit may then still be changing, by tenfold or more. What one reactant deposits otherwise is named at about that share, and etching is a net loss of the metal. Such rates assume an endless supply of gas. Self-limited growth needn't be saturated, since the cycle may clear the residues that stop a reactant by itself. A window is where growth is self-limited, the metal's share of the deposit is within 9 at.% of the film's, the precursor doesn't go on depositing with its residues, and no foreign solid is named. One is named only if it's favoured at the end of every dose (in unlimited growth, of the precursor's), among the elements and the incomplete set of compounds, nearly all binary, that were calculated. The face also has to hold over one atom a nm² of each of its foreign elements, even if only in whole ligands, so a solid may be favoured within a window too. Of several, the one that gains most for each of its atoms is named, though another may be more stable. All four functionals put every checked deposition from a halide, a carbonyl or RuO4 too far uphill, by about half of its enthalpy's mean size, so a lack of growth, or etching, may be false even where they agree.", "doubt": "TiF3 leaves as fast as its vapour pressure in the model allows at 275 to 325 °C in rev-vdW-DF2; 375 to 475 °C in r²SCAN+rVV10; 325 to 400 °C in optB88-vdW. That rate is an upper bound, and the pressure can be several powers of ten off, so any etching, onset or end of growth there is unsure. Whether the film grows up to 400 °C in rev-vdW-DF2 is reversed if a metal atom can join or leave the film with one halogen, as at a kink.", "rev-vdW-DF2": {"outcomes": {"50 to 400 °C": "no growth of TiSi2", "425 to 475 °C": "self-limited growth", "500 to 575 °C": "self-limited growth; a dose converts or removes nearly all of the main solid within reach, so the amounts may depend on that assumed depth", "600 to 650 °C": "etching; a dose converts or removes nearly all of the main solid within reach, so the amounts may depend on that assumed depth"}, "°C": [100, 150, 200, 250, 300, 350, 400], "Ti in a cycle": [0, 0, 0, 0, 0, 0, 0.026], "Si in a cycle": [0, 0, 0, 0, 0, 0, 0.051], "Ti from the precursor alone": [0, 0, 0, 0, 0, -0.0076, -0.11], "at_400_°C_where_the_cycles_give_no_growth": {"left_on_each_nm2": {"Si*": 14, "TiF3*": 2.1, "TiF2*": 2.0, "F*": 0.052}, "most_limiting_step": "TiF* → Ti* + F*, in the dose and purge of SiH2I2. Made ten times faster both ways, it raises the growth a few cycles later from 0.026 to 0.2, the most of 36 tried that pile up no residue. Over the last 20 of 200 more cycles the mean growth is 0.2 with that haste, and 0.026 without. It makes a bare adatom, which real growth may not need."}}, "r²SCAN+rVV10": {"outcomes": {"50 to 475 °C": "no growth of TiSi2", "500 °C": "self-limited growth", "525 to 575 °C": "self-limited growth; a dose converts or removes nearly all of the main solid within reach, so the amounts may depend on that assumed depth", "600 to 650 °C": "etching; a dose converts or removes nearly all of the main solid within reach, so the amounts may depend on that assumed depth"}, "°C": [100, 150, 200, 250, 300, 350, 400], "Ti in a cycle": [0, 0, 0, 0, 0, 0, 0], "Si in a cycle": [0, 0, 0, 0, 0, 0, 0], "Ti from the precursor alone": [0, 0, 0, 0, 0, 0, -0.046], "at_400_°C_where_the_cycles_give_no_growth": {"left_on_each_nm2": {"Si*": 14, "TiF3*": 3.9, "TiF2*": 0.27}, "most_limiting_step": "TiF* → Ti* + F*, in the dose and purge of SiH2I2. Made ten times faster both ways, it raises the growth a few cycles later from 9.3e-05 to 0.00091, the most of 39 tried that pile up no residue. Over the last 20 of 200 more cycles the mean growth is 0.00091 with that haste, and 9.3e-05 without. It makes a bare adatom, which real growth may not need."}}, "optB88-vdW": {"outcomes": {"50 to 400 °C": "no growth of TiSi2", "425 °C": "self-limited growth", "450 to 525 °C": "self-limited growth; a dose converts or removes nearly all of the main solid within reach, so the amounts may depend on that assumed depth", "550 °C": "no growth of TiSi2; a dose converts or removes nearly all of the main solid within reach, so the amounts may depend on that assumed depth", "575 to 650 °C": "etching; a dose converts or removes nearly all of the main solid within reach, so the amounts may depend on that assumed depth"}, "°C": [100, 150, 200, 250, 300, 350, 400], "Ti in a cycle": [0, 0, 0, 0, 0, 0, 0.068], "Si in a cycle": [0, 0, 0, 0, 0, 0, 0.14], "Ti from the precursor alone": [0, 0, 0, 0, 0, -0.026, -0.14], "at_400_°C_where_the_cycles_give_no_growth": {"left_on_each_nm2": {"Si*": 14, "TiF3*": 2.1, "TiF2*": 2.0, "F*": 0.067}, "most_limiting_step": "TiF* → Ti* + F*, in the dose and purge of SiH2I2. Made ten times faster both ways, it raises the growth a few cycles later from 0.068 to 0.41, the most of 30 tried that pile up no residue. Over the last 20 of 200 more cycles the mean growth is 0.41 with that haste, and 0.068 without. It makes a bare adatom, which real growth may not need."}}, "RPBE": {"outcomes": {"50 to 350 °C": "no growth of TiSi2", "425 °C": "self-limited growth; a dose converts or removes nearly all of the main solid within reach, so the amounts may depend on that assumed depth", "450 to 650 °C": "etching; a dose converts or removes nearly all of the main solid within reach, so the amounts may depend on that assumed depth"}, "°C": [100, 150, 200, 250, 300, 350, 400], "Ti in a cycle": [0, 0, 0, 0, 0, 0.07, 1.1], "Si in a cycle": [0, 0, 0, 0, 0, 0.14, 2.3], "Ti from the precursor alone": [0, 0, 0, 0, -0.011, -0.092, "etches all within reach"], "at_350_°C_where_the_cycles_give_no_growth": {"left_on_each_nm2": {"Si*": 11, "TiF3*": 1.9, "TiF2*": 1.3, "SiI*": 0.72}, "most_limiting_step": "TiF* → Ti* + F*, in the dose and purge of SiH2I2. Made ten times faster both ways, it raises the growth a few cycles later from 0.07 to 0.39, the most of 26 tried that pile up no residue. Over the last 20 of 200 more cycles the mean growth is 0.39 with that haste, and 0.07 without. It makes a bare adatom, which real growth may not need."}}, "rev-vdW-DF2, if every adsorbate crowds every other": {"50 to 400 °C": "no growth of TiSi2", "425 to 450 °C": "self-limited growth", "475 to 500 °C": "self-limited growth; a dose converts or removes nearly all of the main solid within reach, so the amounts may depend on that assumed depth", "525 °C": "no growth of TiSi2; a dose converts or removes nearly all of the main solid within reach, so the amounts may depend on that assumed depth", "550 to 650 °C": "etching; a dose converts or removes nearly all of the main solid within reach, so the amounts may depend on that assumed depth"}}, "one_simulated_cycle": {"about": "Cycle 3 of rev-vdW-DF2's simulation at 425 °C, on each nm². Only the largest amounts are given.", "doses": [{"dose": "TiF4", "gases_given_off_less_taken_up": {"TiF4(g)": -8.4, "TiF3(g)": 8.2, "SiF2(g)": 3.3}, "left_after_its_purge": {"Si*": 10, "TiF3*": 3.8, "TiF2*": 0.37}, "change_in_solids": {"TiSi2(s)": -0.11, "TiSi(s)": 0.07}}, {"dose": "SiH2I2", "gases_given_off_less_taken_up": {"SiH2I2(g)": -2700, "H2(g)": 2700, "SiI2(g)": 2700, "SiI4(g)": 3.5, "SiF2(g)": 1.0, "SiHI3(g)": 0.96, "I2(g)": 0.55}, "left_after_its_purge": {"Si*": 14, "TiF2*": 2.3, "TiF3*": 1.7, "F*": 0.083}, "change_in_solids": {"TiSi2(s)": 0.32, "TiSi(s)": -0.07}}]}, "simulated_window_up_to_400_°C": {"rev-vdW-DF2": "none", "r²SCAN+rVV10": "none", "optB88-vdW": "none", "RPBE": "375 to 400 °C", "agreement": "The functionals disagree on whether there is one.", "rev-vdW-DF2, if every adsorbate crowds every other": "none", "rev-vdW-DF2, if the steps whose tops weren't found have no barrier": "none", "rev-vdW-DF2, if a metal atom can join or leave the film with one halogen, as at a kink": "300 to 400 °C"}}